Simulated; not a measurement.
{"formula": "CoTa2O6", "space_group": "P4_2/mnm", "property": "surface energy and band edges", "of": {"face": "(1 1 0)", "termination": "2 O, with O at 0.11 Å beneath it as cut"}, "method": {"name": "r²SCAN+U (U = 2.3 eV on Co) on a slab", "program": "dft", "known_error": "Magnets with a gap are untested, and on ten faces of other crystals ionisation energies were on average 0.8 eV too low in r²SCAN and 0.4 eV off in HSE06, and up to 1.7 and 1.1 too low. No slab in those tests had a U."}, "notes": ["The slab was started in the crystal's magnetic order, and no other was tried at the face.", "The band edges are the crystal's own, and leave out the face's states in the gap.", "The moments are sizes, for each element's outermost atoms, however deep those lie. Each is within a sphere whose radius is about 0.4 of its atom's shortest bond, so a change in that bond at the face changes the value by that alone.", "The cut breaks 6.5 Ta–O (1.99 Å) and 3.3 Co–O (2.09 Å) bonds per nm², for the two new faces together.", "The slab is bare and stoichiometric. A learned potential (PET-OMat) chose its cut and starting positions, from which r²SCAN+U relaxed it, with its middle held. A reconstruction may have been missed.", "The values leave out spin–orbit coupling.", "The remaining notes are on the crystal's structure and ground state.", "In our tests on oxides, the gap in r²SCAN with a U missed measured ones by 0.5 eV on average, and was about as often too wide as too narrow.", "r²SCAN+U can choose the wrong magnetic order, or give one to a crystal that really has none."], "caution": "Some of these results are doubtful; see the notes after them.", "structure": {"cell": {"a": 4.749, "c": 9.162}, "sites": [["Co", "2a", 0, 0, 0], ["Ta", "4e", 0, 0, 0.331], ["O", "4f", 0.3114, 0.3114, 0], ["O", "8j", 0.2954, 0.2954, 0.3231]], "relaxed_in": "r²SCAN+U (U = 2.3 eV on Co)", "starting_structure": "a measured one from the Crystallography Open Database", "slab": {"atoms": 216, "thickness_A": 20.1, "surface_cell": {"a": 9.16, "b": 13.43, "gamma": 90.0}}}, "values": {"surface_energy_J_per_m2": 1.14, "ionisation_energy_eV": 7.58, "electron_affinity_eV": 4.44, "gap_at_face_eV": 2.43, "filled_surface_states_above_valence_top_eV": 0.71, "tensile_surface_stress_averaged_over_directions_N_per_m": 0.6, "outer_atoms_move_out_from_slab_middle_A": {"O": -0.04}, "moment_within_spheres_of_topmost_atoms_μB": {"Co": 2.56}, "their_moment_within_spheres_in_the_crystal_μB": {"Co": 2.63}}, "ground_state": {"method": "r²SCAN+U", "program": "dft", "energy_above_hull_meV_per_atom": 0, "magnetic_order": "antiferromagnetic"}, "notes_on_the_results": {"notes": ["The surface energy isn't converged with thickness, or else the two slabs' spins or orbitals are in different states: a thinner slab gives 1.04 J/m².", "A calculation of the band edges in HSE06 failed.", "The surface stress isn't converged with thickness: a thinner slab gives 1.7 N/m.", "In the slab's middle, the orbitals that have a U started from the crystal's own filling. Near its faces they went on from a thinner slab's, which had started from that too. The free atoms were slightly shaken. Some or all of the outer Co ions ended in another filling than the crystal's. The outer ions' other fillings weren't searched, and one may lie lower."]}, "run_times": {"this_property": ["The learned potential PET-OMat, first guess at the structure, which DFT may not use (36 atoms): 10 s on 4 vCPUs (AMD EPYC).", "The learned potential PET-OMat, screening and relaxations of candidate slabs, 4 runs: from 68 s (at most 96 atoms, 1 face) to 17 min (at most 200 atoms, 9 faces) on 16 vCPUs, summing to 22 min.", "r²SCAN+U relaxation in a fixed cell, 9 runs (spin-polarised): from 98 s (36 atoms, 48 k-points, 6 steps) to 13 min (216 atoms, 4 k-points, cell with vacuum, 7 steps) on 16 vCPUs (AMD EPYC), summing to 47 min.", "r²SCAN+U single point, 12 runs (spin-polarised): from 20 s (36 atoms, 45 k-points) to 9.1 min (216 atoms, 6 k-points, cell with vacuum) on 16 vCPUs (AMD EPYC), summing to 29 min.", "r²SCAN+U single point with band energies, 4 runs (spin-polarised): from 21 s (36 atoms, 45 k-points, bands at 1 k-point) to 22 min (216 atoms, 6 k-points, bands at 14 k-points, cell with vacuum) on 16 vCPUs (AMD EPYC), summing to 36 min.", "r²SCAN+U single point with band energies (36 atoms, 12 k-points, bands at 1 k-point, spin-polarised): 29 s on 4 vCPUs (AMD EPYC).", "HSE06 single point with band energies (36 atoms, 12 k-points, bands at 3 k-points, spin-polarised): 88 s on 16 vCPUs (AMD EPYC).", "HSE06 single point, with its SCF unconverged (144 atoms, 2 k-points, spin-polarised, cell with vacuum): 33 min on 32 vCPUs (AMD EPYC).", "HSE06 single point, out of memory (144 atoms, 2 k-points, spin-polarised, cell with vacuum): 23 s on 16 vCPUs (AMD EPYC).", "HSE06 single point, unfinished, 2 runs (72 atoms, 6 k-points, spin-polarised, cell with vacuum): 15 h each on 16 vCPUs (AMD EPYC).", "Together these used 534 vCPU-hours.", "These runs were for 3 cuts of its faces together."]}}